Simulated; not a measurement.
{"series": "CF3C(O)CCOH* → CF3C(O)CCO* + H*, on the clean faces of conductors", "what_changes": "the face", "about": "These values are gathered from the members' own records, and the series may have further members that aren't given here. A pair of members is compared in the methods that have both. The methods disagree on it if two put it in opposite orders, each by more than any stated margin, and it's otherwise too close to tell if one is within that margin. Signs are counted likewise. A percentage is null where the mean size is within the margin. Agreement between methods doesn't show that they're right.", "quantities": [{"quantity": "the reaction's energy, in eV", "methods_and_checks": ["Plane-wave PAW DFT. rev-vdW-DF2 made the structures and vibrations, from starts that learned potentials proposed, and r²SCAN+rVV10, optB88-vdW and RPBE are single points on those structures. optB88-vdW is close kin to rev-vdW-DF2, so their agreement shows little, and RPBE has no dispersion, so it binds large fragments too weakly. A star marks what is adsorbed. Each fragment is alone in its cell on a clean face, where a film that grows is crowded and rough. Energies are electronic, with no zero-point energy unless they say so. Against 9 binding energies of H, O and small molecules on Ru, Rh and Ir, derived from measurements, the mean absolute error was 0.33 eV (29% of the mean size) in rev-vdW-DF2, 0.49 (43%) in r²SCAN+rVV10, 0.33 (29%) in optB88-vdW and 0.29 (25%) in RPBE. In rev-vdW-DF2, all of them were too strong. RPBE's error is mostly that of NH₃ and two alkanes, which it binds too weakly or not at all. In rev-vdW-DF2, 7 differences between them of over 0.2 eV (0.61 on average) were 25% off, and 100% had the right sign. So rev-vdW-DF2 missed our pass mark (0.2 eV and 25%, with differences under 50% off and 85% right in sign). Trends between faces are barely tested. No measured case had a halogen, a precursor or a large ligand, or was on Mo or a compound."], "members": [{"member": "Ir(211)", "rev-vdW-DF2": -0.48, "r²SCAN+rVV10": -0.51, "optB88-vdW": -0.48, "RPBE": -0.61}, {"member": "Rh(100)", "rev-vdW-DF2": 0.1, "r²SCAN+rVV10": 0.07, "optB88-vdW": 0.07, "RPBE": 0.08}], "agreement": {"margin": 0.05, "all methods but RPBE": {"on_each_member's_sign": {"agree": 2, "disagree": 0}, "on_each_pair's_order": {"agree": 1, "disagree": 0}}, "all methods": {"on_each_member's_sign": {"agree": 2, "disagree": 0}, "on_each_pair's_order": {"agree": 1, "disagree": 0}}, "r²SCAN+rVV10 against rev-vdW-DF2": {"on_each_member's_sign": {"agree": 2, "disagree": 0}, "on_each_pair's_order": {"agree": 1, "disagree": 0}, "mean_difference": -0.03, "mean_absolute_difference_as_percent_of_the_mean_size": 10.3, "mean_absolute_difference_in_changes_between_members_as_percent_of_their_mean_size": 0.0}, "optB88-vdW against rev-vdW-DF2": {"on_each_member's_sign": {"agree": 2, "disagree": 0}, "on_each_pair's_order": {"agree": 1, "disagree": 0}, "mean_difference": -0.015, "mean_absolute_difference_as_percent_of_the_mean_size": 5.2, "mean_absolute_difference_in_changes_between_members_as_percent_of_their_mean_size": 5.2}, "RPBE against rev-vdW-DF2": {"on_each_member's_sign": {"agree": 2, "disagree": 0}, "on_each_pair's_order": {"agree": 1, "disagree": 0}, "mean_difference": -0.075, "mean_absolute_difference_as_percent_of_the_mean_size": 25.9, "mean_absolute_difference_in_changes_between_members_as_percent_of_their_mean_size": 19.0}}}, {"quantity": "the barrier, as the rise from the reactants to the highest of them, the top and the products, in eV", "methods_and_checks": ["Plane-wave PAW DFT. rev-vdW-DF2 made the structures and vibrations, from starts that learned potentials proposed, and r²SCAN+rVV10, optB88-vdW and RPBE are single points on those structures. optB88-vdW is close kin to rev-vdW-DF2, so their agreement shows little, and RPBE has no dispersion, so it binds large fragments too weakly. A star marks what is adsorbed. Each fragment is alone in its cell on a clean face, where a film that grows is crowded and rough. Energies are electronic, with no zero-point energy unless they say so. Against 15 barriers of small molecules on Ru, Rh, Ir and NiAl, derived from measurements (three are those of functionals that match molecular beams, one of them RPBE), the mean absolute error was 0.41 eV (46% of the mean size) in rev-vdW-DF2, 0.50 (55%) in r²SCAN+rVV10, 0.35 (39%) in optB88-vdW and 0.16 (18%) in RPBE. On average rev-vdW-DF2 put the 7 from the gas 0.56 eV (77%) too low, the 5 splittings on the surface 0.29 eV (31%) too low and the 3 recombinations 0.28 eV (22%) too high. In rev-vdW-DF2, 29 differences between them of over 0.2 eV (0.87 on average) were 58% off, and 86% had the right sign. So rev-vdW-DF2 missed our pass mark (0.2 eV and 25%, with differences under 50% off and 85% right in sign). RPBE met it. Trends between faces are barely tested. No measured case had a halogen, a precursor or a large ligand, or was on Mo or a silicide."], "members": [{"member": "Ir(211)", "rev-vdW-DF2": 0.78, "r²SCAN+rVV10": 0.87, "optB88-vdW": 0.79, "RPBE": 0.64}, {"member": "Rh(100)", "rev-vdW-DF2": 1.22, "r²SCAN+rVV10": 1.29, "optB88-vdW": 1.25, "RPBE": 1.27}], "agreement": {"margin": 0.05, "all methods but RPBE": {"on_each_member's_sign": {"agree": 2, "disagree": 0}, "on_each_pair's_order": {"agree": 1, "disagree": 0}}, "all methods": {"on_each_member's_sign": {"agree": 2, "disagree": 0}, "on_each_pair's_order": {"agree": 1, "disagree": 0}}, "r²SCAN+rVV10 against rev-vdW-DF2": {"on_each_member's_sign": {"agree": 2, "disagree": 0}, "on_each_pair's_order": {"agree": 1, "disagree": 0}, "mean_difference": 0.08, "mean_absolute_difference_as_percent_of_the_mean_size": 8.0, "mean_absolute_difference_in_changes_between_members_as_percent_of_their_mean_size": 4.5}, "optB88-vdW against rev-vdW-DF2": {"on_each_member's_sign": {"agree": 2, "disagree": 0}, "on_each_pair's_order": {"agree": 1, "disagree": 0}, "mean_difference": 0.02, "mean_absolute_difference_as_percent_of_the_mean_size": 2.0, "mean_absolute_difference_in_changes_between_members_as_percent_of_their_mean_size": 4.5}, "RPBE against rev-vdW-DF2": {"on_each_member's_sign": {"agree": 2, "disagree": 0}, "on_each_pair's_order": {"agree": 1, "disagree": 0}, "mean_difference": -0.045, "mean_absolute_difference_as_percent_of_the_mean_size": 9.5, "mean_absolute_difference_in_changes_between_members_as_percent_of_their_mean_size": 43.2}}}]}